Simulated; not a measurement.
{"formula": "SrMg8Ag4", "space_group": "I4/mmm", "property": "optical response and colour of a metal", "method": {"name": "r²SCAN", "program": "dft", "known_error": "In our tests on 21 metals, its reflectance near 633 nm missed the measured one by 4 percentage points in the median, but by 19 to 28 in copper, TiN and AuAl₂, and in an earlier test by 38 in VN."}, "notes": ["The spectrum is that of independent particles, without local fields or spin–orbit coupling. The free electrons' damping isn't calculated, but taken as 0.1 eV. The transitions between bands are smeared by 0.1 eV, and their lifetimes, which would smooth peaks and dips, are left out.", "A reflectance is a flat surface's at normal incidence, and the colour is that of its mirror reflection in daylight. They and ε are means over polarisations. The film is free-standing and has that mean ε, and the sunlight is AM1.5G. The sphere is far smaller than the wavelength, and a value for a range is a mean over photon energy.", "r²SCAN puts the filled d bands of Ag too high, so any transitions from them begin too low, in a true metal by some tenths of an eV.", "The lowest plasmon is taken as the first energy at which ε₁ rises through zero with an ε₂ under 2, or under 5 if that zero is sharp. The strongest peak of energy loss can lie far higher. Over 8 eV ε₁ often grazes zero, so the plasmon can be many eV wide, and another zero could have counted. Its energy hasn't been tested against measurement."], "values": {"unscreened_plasma_energy_of_free_electrons_eV": 5.2, "polarisation_of_plasmon_and_onset": "none, as they are those of the mean ε", "lowest_plasmon_eV": 9.43, "interband_onset_eV": null, "reflectance_percent": {"450 nm": 68, "550 nm": 76, "633 nm": 81, "650 nm": 82}, "permittivity_at_633_nm": {"ε1": -16, "ε2": 8.3}, "interband_ε2": {"0.5 eV": 123, "0.75 eV": 61, "1 eV": 31, "1.25 eV": 17, "1.5 eV": 12, "2 eV": 7.8, "3 eV": 5.9, "5 eV": 2.1}, "plasmonic_quality_−ε1/ε2_at_633_nm": 1.9, "colour_CIELAB": {"L*": 90, "a*": 1, "b*": 6, "C*": 6}, "sunlight_absorbed_by_an_opaque_piece_percent": 18, "daylight_through_a_10_nm_film_percent": 38, "width_of_hyperbolic_range_eV": 0.0, "absorption_of_a_small_sphere_in_water_um2_per_um3": {"400 to 700 nm": 22, "700 to 1350 nm": 2.0}, "mean_interband_ε2_from_800_to_2500_nm": 41}, "structure": {"cell": {"a": 9.924, "c": 5.686}, "sites": [["Sr", "2a", 0, 0, 0], ["Mg", "8i", 0.3474, 0, 0], ["Mg", "8j", 0.2791, 0.5, 0], ["Ag", "8f", 0.25, 0.25, 0.25]], "relaxed_in": "r²SCAN", "starting_structure": "a calculated one from the Alexandria database"}, "ground_state": {"method": "r²SCAN", "program": "dft", "energy_above_hull_meV_per_atom": 23, "magnetic_order": "none"}, "notes_on_the_results": {"notes": ["With the transitions between bands, the lowest plasmon lies at 9.43 eV, where the mean ε₁ rises through zero and ε₂, with the free electrons' part, is 0.65.", "The mean ε₂ of the transitions between bands is already over 1 at 0.3 eV, the lowest energy that is looked at, so no onset is given. A clear window, in which it stays under 1 just above the plasmon, is looked for only where the plasmon lies under 5 eV.", "Between 0.5 and 5 eV, a small sphere of it in water absorbs with its most prominent peak at 4.88 eV, where its cross-section for each volume is 210 μm² per μm³ and ε is −3.1 + 2.2i for the polarisation that absorbs most. The sphere's plasmon needs ε₁ near −3.5 and a small ε₂."]}, "run_times": {"this_property": ["r²SCAN single point with independent-particle optics (13 atoms, 256 k-points, 128-point k-mesh for the optics, 171 bands, k·p interpolation between the k-points): 2.6 min on 4 vCPUs (AMD EPYC)."]}}